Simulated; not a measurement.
{"formula": "KSn3Cl7", "space_group": "C2/m", "property": "refractive index and optical absorption", "method": {"name": "r²SCAN+rVV10 by independent particles, moved to HSE06's gap, without excitons, local fields, phonons or spin–orbit coupling", "program": "dft", "known_error": "In our tests on 54 crystals with direct gaps over 1.2 eV, it missed the refractive index measured below the gap by 3% on average, while Abbe numbers were about a quarter too high, and absorption near the edge was often only half the measured."}, "notes": ["The onsets share the error of HSE06's gap. In our tests on 31 oxides and halides of Zn, Cd, Ga, In, Ge, Sn or Sb, HSE06's gap was nearly always narrower than the measured one, by 0.55 eV on average.", "Coordinates of k are in the reciprocal axes of the conventional cell.", "The remaining notes are on the crystal's structure and ground state.", "The gap of a halide in r²SCAN+rVV10 is typically 25 to 35% too narrow, by our tests."], "structure": {"cell": {"a": 8.949, "b": 10.468, "c": 6.914, "beta": 108.35}, "sites": [["K", "2a", 0, 0, 0], ["Sn", "2b", 0, 0.5, 0], ["Sn", "4h", 0, 0.2692, 0.5], ["Cl", "2c", 0, 0, 0.5], ["Cl", "4i", 0.3426, 0, 0.2906], ["Cl", "8j", 0.1759, 0.2914, 0.2198]], "relaxed_in": "r²SCAN+rVV10", "starting_structure": "a calculated one from the Alexandria database"}, "values": {"refractive_index_at_long_wavelengths": 2.15, "electronic_permittivity": 4.62, "refractive_index_at_589_nm": 2.27, "refractive_index_at_589_nm_by_polarisation": {"at 17° from c": 2.18, "at 35° from a": 2.25, "along b": 2.37}, "birefringence_at_long_wavelengths": 0.14, "birefringence_at_589_nm": 0.189, "abbe_number": 12, "onset_of_direct_absorption_at_1_per_μm_eV": 3.49, "onset_above_band_gap_eV": 0.36, "onset_of_direct_absorption_at_10_per_μm_eV": 3.6, "direct_absorption_at_589_nm_per_μm": 0, "efficiency_of_an_ideal_solar_cell_0.5_μm_thick_by_direct_absorption_percent": 1.2}, "ground_state": {"method": "r²SCAN+rVV10", "program": "dft", "energy_above_hull_meV_per_atom": 82, "magnetic_order": "none"}, "notes_on_the_results": {"notes": ["Every transition is moved up by 0.57 eV, which makes the least direct gap 3.48 eV, as in HSE06. The band gap in HSE06 is 3.13 eV, and without phonons nothing is absorbed between the two.", "The transition across r²SCAN+rVV10's least direct gap, at a point near k = (0.01, 0.44, 0.47), is weak: its Kane energy 2|p|²/m is 1.00 eV, as a mean over polarisations. The first transition at that point whose mean Kane energy is 1 eV or more lies 0.13 eV higher.", "Some polarisation reaches 1 per μm at 3.48 eV, and at 3.64 eV all of them do, a spread of 0.16 eV. The first polarisation lies along b and the last at 34° from c, 90° apart.", "Up to 10 eV, the mean ε₂, smoothed by 0.1 eV, has peaks of 5.6 at 4.9 eV and 7.2 at 5.9 eV.", "Sunlight (AM1.5G) offers 1.2 mA/cm² above the band gap of 3.13 eV, of which a film 500 nm thick on a mirror, with no reflection at its front, absorbs 0.5 by direct transitions. With only the radiative loss of a perfect absorber with that gap, a film's efficiency would be 1.2%. With so indirect a gap a real film also absorbs with a phonon's help, as silicon does, and could be far more efficient."]}, "run_times": {"this_property": ["HSE06 single point with band energies (11 atoms, 45 k-points, bands at 9 k-points): 24 s on 16 vCPUs (Intel Xeon).", "r²SCAN+rVV10 single point with independent-particle optics (11 atoms, 60 k-points, 105 bands, k·p interpolation between the k-points): 99 s on 4 vCPUs (Intel Xeon).", "r²SCAN+rVV10 single point with independent-particle optics (11 atoms, 60 k-points, 1 k-point for the optics, 24 empty bands): 49 s on 4 vCPUs (Intel Xeon).", "Together these used 16 vCPU-minutes."]}}